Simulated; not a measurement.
{"formula": "Mg3ZnO4", "space_group": "P4/mmm", "property": "point defect", "of": {"defect": "Al on Mg's site", "site": ["Mg", "1a", 0, 0, 0]}, "method": {"name": "HSE06 supercell at one k-point, with the atoms held where r²SCAN left them after a search in PBEsol, and corrected for its size", "program": "VASP 6.6.1, with our DFT code for the band gap and the permittivities, and pydefect 0.10.1 for the correction", "known_error": "Twenty donors' levels were 0.13 eV from measured ones on average, but the eight deeper than 0.1 eV were 0.3 off and the worst 1.2."}, "notes": ["Charges from +1 to −1 were calculated, in a supercell of 96 atoms whose images lie 10.3 Å apart. There, at one mean-value k-point, away from Γ, VASP relaxed eleven defect structures with PBEsol, and then, with r²SCAN, the best at each charge that the defect held. A relaxation stops, often at its first step in the second functional, once it is predicted to gain under 4 meV more in the first or 8 meV in the second, and that gain is counted. One that runs out of steps may have up to 50 meV left. The size correction (after Kumagai and Oba) uses a static permittivity of 11.9 to 12.4 by axis. Of two sites it is on the one that is lowest at a charge of +1, by 0.13 eV in PBEsol. Its other charges were started only there, and on another site its levels may differ.", "Only the nearest neighbours are listed, so longer bonds may be left out.", "The remaining notes are on the crystal's structure and ground state.", "The gap in r²SCAN is typically 20 to 30% too narrow, by our tests."], "caution": "Some of these results are doubtful; see the notes after them.", "structure": {"cell": {"a": 2.987, "c": 8.439}, "sites": [["Mg", "1a", 0, 0, 0], ["Mg", "2h", 0.5, 0.5, 0.2505], ["Zn", "1b", 0, 0, 0.5], ["O", "1c", 0.5, 0.5, 0], ["O", "1d", 0.5, 0.5, 0.5], ["O", "2g", 0, 0, 0.2476]], "relaxed_in": "r²SCAN", "starting_structure": "a calculated one from the Alexandria database"}, "values": {"host_band_gap_eV": 4.52, "stable_charges": [1, 0], "transition_levels": [{"charges": "+1/0", "above_valence_band_eV": 4.49, "below_conduction_band_eV": 0.03, "kind": "shallow donor"}]}, "ground_state": {"method": "r²SCAN", "program": "our DFT code", "energy_above_hull_meV_per_atom": 24, "magnetic_order": "none"}, "notes_on_the_results": {"notes": ["VASP then ran HSE06 on two of the defect's structures and on the perfect cell, with the atoms held. Those are the states that were stable in r²SCAN or might become so, and the hybrid hasn't tested any other charge. The valence-band top is the perfect cell's highest level, moved by r²SCAN's step from its k-point to the true top, and the gap of 4.5 eV is HSE06's by our DFT code.", "As the Fermi level rises through the gap, the defect's charge goes from +1 to 0. (+1/0) is shallow: no deeper state of its electron was found, and a hydrogen-like model with a calculated band mass of 0.35 free-electron masses binds it by roughly 0.032 eV. No negative state was found to be stable in the gap.", "Counting from the valence-band top, the study from r²SCAN's energies, in the same gap, has (+1/0) shallow, about 0.032 eV from the conduction-band bottom by a hydrogen-like model.", "At a charge of +1, it has 6 O at 1.94 to 1.99 Å, where Mg had 6 O at 2.10 Å.", "In HSE06 some of the charge is in a band at a charge of 0, so that state is left out.", "At a charge of −1 the extra electrons spread widely from each of the search's usual starting structures that settled in PBEsol, whose conduction band lies too low. So four distorted starting structures were relaxed again at a k-point where that band lies 0.56 eV higher. None gave a settled structure with those electrons localised in the gap. A DX centre isn't ruled out.", "These further numbers aren't settled. A state at a charge of 0 isn't counted, since some of the charge is in a band. If it is counted, then by HSE06's own states, at +1 and 0, (+1/0) lies 0.30 eV inside the conduction band. The energy of so spread an electron depends on the cell. At its one k-point, the perfect crystal's lowest empty level lies 0.71 eV above the conduction-band bottom, and the electron gains up to 0.14 eV by exchange with itself.", "A shallow level's depth isn't the hybrid's own, since the model takes its mass and permittivity from the study in r²SCAN. HSE06 often makes so wide a gap too narrow, by a few tenths of an eV or, in the widest, by over 2 eV, so levels may lie further from one edge or both than is given, and one just inside the true gap may be missed.", "Another form of this crystal is 2 meV per atom lower, so this one may be unstable to a distortion that this supercell can't hold."]}, "run_times": {"this_property": ["Our DFT code, r²SCAN single point (8 atoms, 128 k-points): 5 s on 4 vCPUs (AMD EPYC).", "Our DFT code, HSE06 single point with band energies (8 atoms, 147 k-points, bands at 3 k-points): 23 s on 16 vCPUs (AMD EPYC).", "Our DFT code, r²SCAN single point with band energies (8 atoms, 288 k-points, bands at 4 k-points): 7 s on 4 vCPUs (AMD EPYC).", "Our DFT code, r²SCAN DFPT Γ-point phonons, permittivity and Born charges with their ground state (8 atoms, 128 k-points, further k-points of its own for the field's response): 21 s on 4 vCPUs (AMD EPYC).", "pydefect, finite-size charge corrections, 11 runs: 2 to 3 s each on 4 vCPUs (AMD EPYC), summing to 23 s.", "Its runs, timed or not, include those on the perfect crystal, and the semilocal search for the defect's structures."]}}